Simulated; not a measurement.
{"formula": "SmPt3B", "space_group": "P4mm", "property": "plasma frequency and Fermi velocity", "method": {"name": "r²SCAN", "program": "Our DFT code and BoltzTraP2 26.3.1", "known_error": "In our tests on 28 metals, its plasma frequencies missed the measured ones by 13% in the median and were mostly too high, most of all in the magnets Fe and FeSn, at 1.7 and 2.6 times the measured."}, "notes": ["BoltzTraP2 interpolated the bands from 245 irreducible k-points. The sums over the Fermi surface are at 300 K, without spin–orbit coupling. The plasma frequency is Drude's, unscreened. All electrons are taken to have one mean free path λ, which isn't calculated. Correlations that make electrons heavier are left out.", "The remaining notes are on the crystal's structure and ground state.", "Sm is calculated as trivalent, with its 4f electrons held in the core, so their moment and levels are left out. Its PAW file is pslibrary's, regenerated with an added f projector that was set by agreement with VASP.", "The ground state's values with spin–orbit coupling are our DFT code's without it, plus the changes that VASP finds in r²SCAN, since our DFT code can't add it with our PAW files that hold 4f electrons in the core."], "structure": {"cell": {"a": 3.993, "c": 5.062}, "sites": [["Sm", "1a", 0, 0, 0], ["Pt", "1b", 0.5, 0.5, 0.1178], ["Pt", "2c", 0.5, 0, 0.5184], ["B", "1b", 0.5, 0.5, 0.7077]], "relaxed_in": "r²SCAN", "starting_structure": "a calculated one from the Open Quantum Materials Database"}, "values": {"plasma_frequency_eV": 3.9, "rms_fermi_velocity_1e5_m_per_s": 8.52, "resistivity_times_mean_free_path_1e-16_ohm_m2": 28.2, "lowest_plasma_frequency_eV": 3.8, "highest_plasma_frequency_eV": 4.11, "resistivity_times_mean_free_path_along_best_axis_1e-16_ohm_m2": 24.7, "resistivity_times_mean_free_path_along_worst_axis_1e-16_ohm_m2": 30.4}, "ground_state": {"method": "r²SCAN", "program": "our DFT code", "energy_above_hull_meV_per_atom": 0, "magnetic_order_without_4f_moments": "none"}, "notes_on_the_results": {"notes": ["The plasma frequency is 3.80 eV in the ab plane and 4.11 along c, with a root mean square of 3.90. On their own k-mesh, these sums have 0.13 states per eV and atom at the Fermi level.", "The resistivity times λ is 30.4 × 10⁻¹⁶ Ω m² in the ab plane and 24.7 along c, with a harmonic mean of 28.2."]}, "run_times": {"this_property": ["Our DFT code, r²SCAN single point with band energies, 3 runs (5 atoms, 588 k-points): from 12 s (bands at 100 k-points) to 19 s (bands at 320 k-points) on 4 vCPUs (AMD EPYC), summing to 46 s.", "BoltzTraP2, band interpolation and Boltzmann transport, 2 runs (5 atoms, 4 bands): 9 s (100 irreducible k-points) and 9 s (245 irreducible k-points) on 4 vCPUs (AMD EPYC).", "Together these used 4.3 vCPU-minutes."]}}